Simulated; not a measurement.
{"formula": "Ti8C5", "space_group": "R-3m", "property": "plasma frequency and Fermi velocity", "method": {"name": "r²SCAN", "program": "The DFT code and BoltzTraP2 26.3.1", "known_error": "In our tests on 28 metals, its plasma frequencies missed the measured ones by 13% in the median and were mostly too high, most of all in the magnets Fe and FeSn, at 1.7 and 2.6 times the measured."}, "notes": ["BoltzTraP2 interpolated the bands from 484 irreducible k-points. The sums over the Fermi surface are at 300 K, without spin–orbit coupling. The plasma frequency is Drude's, unscreened. All electrons are taken to have one mean free path λ, which isn't calculated. Correlations that make electrons heavier are left out.", "These are the figures of the magnetic order that is given, and can change much with that order.", "The remaining notes are on the crystal's structure and ground state.", "A crystal with this formula and space group has been made, but this one began from another, predicted structure, and needn't have the same arrangement of atoms."], "values": {"plasma_frequency_eV": 2.34, "rms_fermi_velocity_1e5_m_per_s": 2.2, "resistivity_times_mean_free_path_1e-16_ohm_m2": 22.6, "lowest_plasma_frequency_eV": 0.69, "highest_plasma_frequency_eV": 2.83, "resistivity_times_mean_free_path_along_best_axis_1e-16_ohm_m2": 15.7, "resistivity_times_mean_free_path_along_worst_axis_1e-16_ohm_m2": 209}, "structure": {"cell": {"a": 3.084, "c": 58.222}, "sites": [["Ti", "6c", 0, 0, 0.0616], ["Ti", "6c", 0, 0, 0.1886], ["Ti", "6c", 0, 0, 0.3129], ["Ti", "6c", 0, 0, 0.4392], ["C", "3a", 0, 0, 0], ["C", "6c", 0, 0, 0.1253], ["C", "6c", 0, 0, 0.377]], "relaxed_in": "r²SCAN", "starting_structure": "a calculated one from the Materials Project"}, "ground_state": {"method": "r²SCAN", "program": "dft", "energy_above_hull_meV_per_atom": 53, "magnetic_order": "antiferromagnetic"}, "notes_on_the_results": {"notes": ["The plasma frequency is 2.83 eV in the ab plane and 0.69 along c, with a root mean square of 2.34. On their own k-mesh, these sums have 0.53 states per eV and atom at the Fermi level.", "The resistivity times λ is 15.7 × 10⁻¹⁶ Ω m² in the ab plane and 209 along c, with a harmonic mean of 22.6.", "The remaining notes are on the crystal's structure and ground state.", "Another structure of this formula, one from the Materials Project in space group R-3m too but with its atoms arranged differently, lies 32 meV per atom below the crystal.", "Each spin is spread over several atoms or lies between them. The spin density's absolute value adds up to 0.95 μB per formula unit, and the moments within atomic spheres, without their signs, to 0.44. The state that counts as parallel spins has a net moment of 0.39 μB per formula unit, though part of that state's own spin density is opposed, so that its absolute value adds up to 0.52. DFT often gives a metal weak moments that the real one lacks, so this one's may not be real."]}, "run_times": {"this_property": ["r²SCAN single point with band energies, 2 runs (26 atoms, 256 k-points, spin-polarised): 81 s (bands at 30 k-points) and 2.0 min (bands at 85 k-points) on 4 vCPUs (Intel Xeon).", "r²SCAN single point with band energies, 6 runs (26 atoms, 256 k-points, spin-polarised): from 69 s (bands at 192 k-points) to 2.7 min (bands at 320 k-points) on 16 vCPUs (Intel Xeon), summing to 11 min.", "BoltzTraP2, band interpolation and Boltzmann transport, 4 runs (26 atoms): from 6 s (24 bands, 30 irreducible k-points) to 15 s (26 bands, 484 irreducible k-points) on 4 vCPUs, summing to 33 s.", "Together these used 3.2 vCPU-hours."]}}